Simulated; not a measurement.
{"material": "Ni₂P on Ge(001)", "family": "metallic compounds on silicon and germanium", "design": {"semiconductor": "Ge", "face": "(001)", "contact": "Ni2P"}, "name": "Ni₂P on Ge(001)", "semiconductor": "Ge", "semiconductor_face": "(001)", "contact": "Ni2P", "contact_structure": "relaxed from COD 1537576", "contact_space_group": "P-62m", "spin": "none, so any magnetic order is left out", "terminating_element": null, "segregated_element": null, "method": "Periodic cells of alternating semiconductor and contact, each with two interfaces and its own orientation of the contact, which takes the strain. The learned potential PET-MAD chose each cell's endings and arrangement. Our DFT code then relaxed all but the semiconductor's middle in r²SCAN (PAW, 480 eV). A barrier joins r²SCAN's Fermi level to the bulk's HSE06 band edges through the electrostatic potential in that middle, with spin–orbit coupling in the valence edge. It and the interface energy are means of the cell's two interfaces. The interface energy is against the bulk semiconductor and the strained contact, whose strain energy is the learned potential's, at the chemical potentials given, which are in the middle of any range that is left free, and against the pure element for any added atoms. That with no reservoir has each cell at the potentials that favour it least, of those that the two crystals allow. A relaxation has settled once its forces are under 0.12 eV/Å and the next step promises under 0.03 eV, or once they are under 0.35 eV/Å and two steps have gained under 0.03 eV.", "check_against_measurements": {"summary": "This method failed its comparison with measurements on such contacts. Against published barriers of 12 compound contacts on Si and Ge, half of them sputtered nitrides and most with one reading, it was 0.30 eV off (root mean square). The difference between two contacts was 0.36 eV off, which is worse than the 0.26 eV of predicting none, and had the right sign in only 7 of 18 pairs that differ by 0.2 eV or more. Three of the nitrides, including the worst miss, had an amorphous layer at the interface, which the calculation lacks, but it fails without them too. SiGe and interface energies are unchecked. So these values are this method's, and aren't known to be a real contact's.", "properties": {}}, "known_limit": "In the comparison with measurements, six of the seven contacts on Ge whose electron barriers were calculated under 0.35 eV measure 0.49 to 0.60 eV. So a low calculated electron barrier on Ge, or a high one for holes, is probably not a real contact's.", "notes": ["every interface is clean and at 0 K; the search lets the outer 3 to 4 Å of each crystal mix, which for a reactive metal can take up most or all of the contact, as that may be only 11 Å thick", "the search is short and can miss the lowest arrangement, and the barriers have no image lowering or band bending", "the k-mesh is shifted to leave out the zone's centre, so states at a band's very edge aren't sampled; a negative barrier means that the Fermi level lies in the band, and its size is rough", "VASP supplied the band edges' small steps from the k-mesh to the true extrema, and the spin–orbit shift"], "caution": "Some of these results are doubtful; see the notes after them.", "electron_barrier_eV": 0.65, "hole_barrier_eV": -0.0, "hse06_band_gap_eV": 0.65, "interface_energy_J_per_m2": 0.79, "interface_energy_with_no_reservoir_J_per_m2": 0.96, "values_are": "means over the cells", "cells_without_a_result": 0, "barrier_standard_error_eV": 0.08, "barrier_standard_error_is": "from the 0.14 eV by which such a contact's cells usually scatter", "chemical_potentials_against_the_elements_eV": {"Ge": 0.0, "Ni": -0.37, "P": -0.74}, "cells": [{"contact_face": "(10-10)", "contact_strains_percent": [1.5, -2.2], "area_angstrom2": 96.6, "formula": "Ge96Ni81P35", "electron_barrier_eV": 0.64, "hole_barrier_eV": 0.01, "interface_energy_J_per_m2": 0.86, "rough_electron_barriers_at_the_semiconductors_upper_and_lower_faces_from_the_field_in_its_middle_eV": [0.58, 0.7], "k_mesh": [4, 4, 1], "largest_force_eV_per_angstrom": 0.068, "relaxation_settled": true, "thickest_mixed_layer_angstrom": 0.6, "contact_atoms": 116, "contact_atoms_over_3.6_angstrom_from_the_semiconductors": 72, "structure_from_the_learned_potential": {"lattice_angstrom": [[4.013, 8.027, 0.0], [-8.027, 8.027, 0.0], [-1.117, -3.313, 35.869]], "species": ["P", "P", "P", "P", "P", "Ni", "Ni", "Ni", "Ni", "Ni", "Ni", "Ni", "Ni", "Ni", "Ni", "P", "P", "Ni", "Ni", "Ni", "Ni", "Ni", "P", "P", "P", "Ni", "Ni", "Ni", "Ni", "Ge", "Ge", "Ge", "Ge", "Ni", "Ni", "Ge", "Ge", "Ge", "Ge", "Ge", "Ge", "Ge", "Ge", "Ge", "Ge", "Ge", "Ge", "Ge", "Ge", "Ge", "Ge", "Ge", "Ge", "Ge", "Ge", "Ge", "Ge", "Ge", "Ge", "Ge", "Ge", "Ge", "Ge", "Ge", "Ge", "Ge", "Ge", "Ge", "Ge", "Ge", "Ge", "Ge", "Ge", "Ge", "Ge", "Ge", "Ge", "Ge", "Ge", "Ge", "Ge", "Ge", "Ge", "Ge", "Ge", "Ge", "Ge", "Ge", "Ge", "Ge", "Ge", "Ge", "Ge", "Ge", "Ge", "Ge", "Ge", "Ge", "Ge", "Ge", "Ge", "Ge", "Ge", "Ge", "Ge", "Ge", "Ge", "Ge", "Ge", "Ge", "Ge", "Ge", "Ge", "Ge", "Ge", "Ge", "Ge", "Ge", "Ge", "Ge", "Ge", "Ge", "Ge", "Ge", "Ge", "Ge", "Ge", "Ni", "Ni", "Ni", "Ni", "Ni", "P", "P", "Ni", "Ni", "P", "Ni", "P", "Ni", "Ni", "P", "Ni", "Ni", "Ni", "Ni", "Ni", "Ni", "Ni", "Ni", "Ni", "Ni", "P", "P", "P", "P", "P", "Ni", "Ni", "Ni", "Ni", "Ni", "Ni", "Ni", "Ni", "Ni", "Ni", "P", "P", "P", "P", "P", "Ni", "Ni", "Ni", "Ni", "Ni", "Ni", "Ni", "Ni", "Ni", "Ni", "P", "P", "P", "P", "P", "Ni", "Ni", "Ni", "Ni", "Ni", "Ni", "Ni", "Ni", "Ni", "Ni", "P", "P", "P", "P", "P", "Ni", "Ni", "Ni", "Ni", "Ni", "Ni", "Ni", "Ni", "Ni", "Ni"], "cartesian_positions_angstrom": [[-0.176, 11.245, -13.872], [-5.026, 6.6, -13.83], [0.636, 8.068, -13.801], [-5.802, 9.661, -13.754], [1.417, 4.834, -13.768], [-3.68, 10.265, -13.574], [-2.907, 7.15, -13.605], [-2.032, 3.812, -13.546], [-4.479, 13.499, -13.513], [2.76, 8.707, -13.497], [-4.018, 5.056, -12.67], [0.811, 9.862, -12.47], [1.624, 6.594, -12.425], [-5.611, 11.436, -12.393], [-4.764, 8.287, -12.246], [-1.872, 5.707, -12.264], [-3.36, 12.125, -12.183], [-1.515, 10.846, -12.129], [-0.736, 7.642, -12.096], [0.014, 4.566, -12.048], [-2.319, 14.12, -12.066], [-7.194, 9.269, -12.006], [-4.216, 15.302, -12.036], [-2.569, 8.861, -12.18], [-0.956, 2.492, -11.995], [2.395, 8.577, -10.971], [-3.702, 10.403, -10.998], [-2.318, 3.901, -10.988], [-4.551, 13.442, -10.842], [-4.198, 6.168, -10.629], [0.852, 6.202, -10.234], [-5.767, 9.7, -10.187], [0.644, 10.048, -10.099], [-1.602, 6.141, -10.086], [-3.18, 8.203, -10.188], [-2.48, 13.926, -9.622], [-1.793, 10.101, -9.607], [-5.76, 12.034, -9.03], [1.927, 8.053, -8.706], [-1.978, 4.285, -8.69], [-6.114, 8.004, -8.43], [-1.868, 7.702, -8.375], [-1.992, 12.036, -8.191], [0.148, 4.001, -7.375], [-4.009, 7.99, -7.103], [3.894, 8.073, -7.106], [-4.132, 12.008, -7.08], [-3.871, 4.087, -7.058], [0.111, 8.046, -7.029], [-0.009, 2.089, -5.74], [0.039, 5.943, -5.739], [0.027, 10.082, -5.666], [-4.01, 6.038, -5.628], [-4.028, 10.008, -5.678], [-4.046, 14.055, -5.693], [-6.02, 6.02, -4.257], [-6.02, 10.033, -4.257], [2.007, 6.02, -4.257], [-2.007, 2.007, -4.257], [-2.007, 6.02, -4.257], [-2.007, 10.033, -4.257], [-6.02, 8.027, -2.838], [-6.02, 12.04, -2.838], [2.007, 8.027, -2.838], [-2.007, 4.013, -2.838], [-2.007, 8.027, -2.838], [-2.007, 12.04, -2.838], [-4.013, 4.013, -1.419], [-4.013, 8.027, -1.419], [-4.013, 12.04, -1.419], [-8.027, 8.027, -1.419], [0.0, 4.013, -1.419], [0.0, 8.027, -1.419], [-4.013, 6.02, 0.0], [-4.013, 10.033, 0.0], [-4.013, 14.047, 0.0], [0.0, 2.007, 0.0], [0.0, 6.02, 0.0], [0.0, 10.033, 0.0], [-2.007, 2.007, 1.419], [-2.007, 6.02, 1.419], [-2.007, 10.033, 1.419], [-6.02, 6.02, 1.419], [-6.02, 10.033, 1.419], [2.007, 6.02, 1.419], [-2.007, 4.013, 2.838], [-2.007, 8.027, 2.838], [-2.007, 12.04, 2.838], [-6.02, 8.027, 2.838], [-6.02, 12.04, 2.838], [2.007, 8.027, 2.838], [-8.027, 8.027, 4.257], [0.0, 4.013, 4.257], [0.0, 8.027, 4.257], [-4.013, 4.013, 4.257], [-4.013, 8.027, 4.257], [-4.013, 12.04, 4.257], [0.029, 2.007, 5.693], [-0.042, 6.01, 5.693], [-0.027, 10.025, 5.675], [-3.964, 6.025, 5.667], [-4.015, 10.039, 5.697], [-4.042, 14.05, 5.689], [-5.984, 6.081, 7.022], [1.998, 9.968, 7.055], [-2.018, 9.988, 7.133], [1.948, 6.004, 7.12], [-6.0, 10.122, 7.168], [-2.015, 5.961, 7.186], [-1.944, 12.104, 8.398], [-6.045, 8.057, 8.496], [1.886, 8.006, 8.526], [-1.952, 3.854, 8.556], [-2.087, 7.981, 8.643], [2.009, 4.104, 8.686], [3.955, 7.999, 9.814], [-3.825, 12.398, 9.884], [-0.015, 11.818, 9.894], [-4.195, 8.077, 10.108], [-0.06, 7.958, 10.124], [-0.036, 3.899, 10.152], [-3.142, 5.827, 11.079], [-3.716, 10.312, 11.087], [-1.237, 9.955, 11.481], [-0.678, 5.906, 11.569], [-3.018, 14.084, 11.654], [0.217, 1.878, 11.649], [3.33, 7.686, 11.938], [-4.855, 6.964, 12.258], [-0.052, 11.879, 12.282], [0.567, 8.504, 12.376], [-5.658, 10.125, 12.457], [1.077, 10.426, 13.467], [1.908, 7.163, 13.518], [-1.872, 4.411, 13.533], [-3.497, 10.711, 13.535], [-5.364, 11.961, 13.562], [-2.657, 7.521, 13.575], [-4.507, 8.715, 13.605], [-4.342, 13.886, 13.587], [-1.108, 1.317, 13.59], [-3.77, 5.579, 13.637], [-6.782, 8.119, 13.777], [-1.969, 13.009, 13.775], [-0.285, 6.493, 13.804], [0.507, 3.294, 13.841], [-1.117, 9.782, 13.853], [1.61, 5.345, 14.93], [0.824, 8.587, 14.911], [-0.024, 11.792, 14.914], [-4.861, 6.994, 14.98], [-5.614, 10.122, 15.005], [-2.142, 11.228, 15.198], [-0.492, 4.749, 15.208], [-1.284, 7.976, 15.21], [-2.944, 14.403, 15.247], [0.301, 1.547, 15.268], [-3.354, 9.088, 15.58], [-4.192, 12.281, 15.566], [3.073, 7.532, 15.525], [-1.794, 2.707, 15.571], [-2.606, 5.872, 15.614], [-6.2, 8.294, 16.7], [1.064, 3.479, 16.673], [0.242, 6.688, 16.62], [-0.578, 9.903, 16.611], [-1.398, 13.122, 16.631], [-4.071, 7.203, 16.974], [-4.874, 10.398, 16.994], [2.326, 5.577, 16.963], [1.535, 8.785, 16.938], [-3.267, 3.966, 16.928], [-1.992, 7.78, 17.287], [-2.81, 11.0, 17.29], [-3.644, 14.208, 17.31], [-0.419, 1.356, 17.32], [-1.191, 4.555, 17.285], [-5.423, 6.79, 18.631], [-6.222, 10.005, 18.666], [1.004, 5.182, 18.646], [0.205, 8.391, 18.612], [-0.6, 11.606, 18.588], [-1.669, 9.601, 18.625], [-2.492, 12.809, 18.632], [-7.306, 7.979, 18.675], [-0.068, 3.163, 18.658], [-0.868, 6.373, 18.618], [-3.885, 8.968, 18.637], [-4.7, 12.174, 18.66], [2.531, 7.343, 18.697], [-2.278, 2.53, 18.665], [-3.082, 5.739, 18.613], [-2.007, 7.784, 19.947], [-2.812, 11.014, 19.984], [-3.611, 14.199, 20.037], [-0.392, 1.348, 20.019], [-1.186, 4.576, 19.982], [-4.066, 7.188, 20.294], [-4.871, 10.396, 20.338], [2.344, 5.573, 20.343], [1.552, 8.771, 20.309], [-3.257, 3.984, 20.256], [-0.5, 9.923, 20.574], [-1.323, 13.138, 20.563], [-6.143, 8.318, 20.624], [1.063, 3.497, 20.653], [0.26, 6.697, 20.611], [-3.335, 9.121, 21.736], [-4.155, 12.339, 21.815], [3.148, 7.526, 21.87], [-1.758, 2.688, 21.692], [-2.516, 5.892, 21.716]]}, "structure_relaxed_in_r2scan": {"lattice_angstrom": [[4.013, 8.027, 0.0], [-8.027, 8.027, 0.0], [-1.124, -3.286, 35.846]], "species": ["P", "P", "P", "P", "P", "Ni", "Ni", "Ni", "Ni", "Ni", "Ni", "Ni", "Ni", "Ni", "Ni", "P", "P", "Ni", "Ni", "Ni", "Ni", "Ni", "P", "P", "P", "Ni", "Ni", "Ni", "Ni", "Ge", "Ge", "Ge", "Ge", "Ni", "Ni", "Ge", "Ge", "Ge", "Ge", "Ge", "Ge", "Ge", "Ge", "Ge", "Ge", "Ge", "Ge", "Ge", "Ge", "Ge", "Ge", "Ge", "Ge", "Ge", "Ge", "Ge", "Ge", "Ge", "Ge", "Ge", "Ge", "Ge", "Ge", "Ge", "Ge", "Ge", "Ge", "Ge", "Ge", "Ge", "Ge", "Ge", "Ge", "Ge", "Ge", "Ge", "Ge", "Ge", "Ge", "Ge", "Ge", "Ge", "Ge", "Ge", "Ge", "Ge", "Ge", "Ge", "Ge", "Ge", "Ge", "Ge", "Ge", "Ge", "Ge", "Ge", "Ge", "Ge", "Ge", "Ge", "Ge", "Ge", "Ge", "Ge", "Ge", "Ge", "Ge", "Ge", "Ge", "Ge", "Ge", "Ge", "Ge", "Ge", "Ge", "Ge", "Ge", "Ge", "Ge", "Ge", "Ge", "Ge", "Ge", "Ge", "Ge", "Ge", "Ge", "Ni", "Ni", "Ni", "Ni", "Ni", "P", "P", "Ni", "Ni", "P", "Ni", "P", "Ni", "Ni", "P", "Ni", "Ni", "Ni", "Ni", "Ni", "Ni", "Ni", "Ni", "Ni", "Ni", "P", "P", "P", "P", "P", "Ni", "Ni", "Ni", "Ni", "Ni", "Ni", "Ni", "Ni", "Ni", "Ni", "P", "P", "P", "P", "P", "Ni", "Ni", "Ni", "Ni", "Ni", "Ni", "Ni", "Ni", "Ni", "Ni", "P", "P", "P", "P", "P", "Ni", "Ni", "Ni", "Ni", "Ni", "Ni", "Ni", "Ni", "Ni", "Ni", "P", "P", "P", "P", "P", "Ni", "Ni", "Ni", "Ni", "Ni", "Ni", "Ni", "Ni", "Ni", "Ni"], "cartesian_positions_angstrom": [[-0.146, 11.228, -13.861], [-4.978, 6.577, -13.831], [0.667, 8.058, -13.787], [-5.774, 9.663, -13.762], [1.43, 4.838, -13.772], [-3.646, 10.233, -13.581], [-2.867, 7.148, -13.592], [-2.008, 3.787, -13.532], [-4.447, 13.48, -13.505], [2.779, 8.7, -13.479], [-3.975, 5.031, -12.656], [0.837, 9.852, -12.42], [1.648, 6.577, -12.4], [-5.599, 11.432, -12.409], [-4.749, 8.282, -12.265], [-1.86, 5.691, -12.226], [-3.333, 12.115, -12.18], [-1.491, 10.838, -12.137], [-0.713, 7.605, -12.127], [0.035, 4.55, -12.084], [-2.27, 14.118, -12.097], [-7.164, 9.271, -12.036], [-4.175, 15.298, -12.049], [-2.526, 8.856, -12.169], [-0.93, 2.475, -11.971], [2.454, 8.543, -10.964], [-3.694, 10.391, -11.019], [-2.296, 3.889, -10.98], [-4.503, 13.459, -10.869], [-4.218, 6.226, -10.642], [0.854, 6.192, -10.187], [-5.766, 9.754, -10.177], [0.674, 10.039, -10.042], [-1.652, 6.14, -10.075], [-3.151, 8.238, -10.183], [-2.488, 13.936, -9.626], [-1.78, 10.111, -9.614], [-5.837, 12.072, -8.985], [1.903, 8.065, -8.684], [-1.992, 4.3, -8.659], [-6.109, 8.026, -8.448], [-1.916, 7.667, -8.338], [-2.011, 12.043, -8.192], [0.11, 4.002, -7.326], [-4.033, 7.995, -7.076], [3.893, 8.073, -7.105], [-4.152, 12.02, -7.074], [-3.883, 4.085, -7.05], [0.074, 8.053, -7.017], [-0.01, 2.076, -5.719], [0.028, 5.954, -5.721], [0.016, 10.084, -5.658], [-4.013, 6.037, -5.617], [-4.034, 10.02, -5.668], [-4.044, 14.059, -5.69], [-6.02, 6.02, -4.257], [-6.02, 10.033, -4.257], [2.007, 6.02, -4.257], [-2.007, 2.007, -4.257], [-2.007, 6.02, -4.257], [-2.007, 10.033, -4.257], [-6.02, 8.027, -2.838], [-6.02, 12.04, -2.838], [2.007, 8.027, -2.838], [-2.007, 4.013, -2.838], [-2.007, 8.027, -2.838], [-2.007, 12.04, -2.838], [-4.013, 4.013, -1.419], [-4.013, 8.027, -1.419], [-4.013, 12.04, -1.419], [-8.027, 8.027, -1.419], [0.0, 4.013, -1.419], [0.0, 8.027, -1.419], [-4.013, 6.02, 0.0], [-4.013, 10.033, 0.0], [-4.013, 14.047, 0.0], [0.0, 2.007, 0.0], [0.0, 6.02, 0.0], [0.0, 10.033, 0.0], [-2.007, 2.007, 1.419], [-2.007, 6.02, 1.419], [-2.007, 10.033, 1.419], [-6.02, 6.02, 1.419], [-6.02, 10.033, 1.419], [2.007, 6.02, 1.419], [-2.007, 4.013, 2.838], [-2.007, 8.027, 2.838], [-2.007, 12.04, 2.838], [-6.02, 8.027, 2.838], [-6.02, 12.04, 2.838], [2.007, 8.027, 2.838], [-8.027, 8.027, 4.257], [0.0, 4.013, 4.257], [0.0, 8.027, 4.257], [-4.013, 4.013, 4.257], [-4.013, 8.027, 4.257], [-4.013, 12.04, 4.257], [0.031, 2.008, 5.687], [-0.033, 6.01, 5.691], [-0.026, 10.023, 5.671], [-3.973, 6.028, 5.662], [-4.024, 10.039, 5.691], [-4.042, 14.051, 5.689], [-5.99, 6.072, 7.017], [2.003, 9.987, 7.038], [-2.026, 10.001, 7.115], [1.955, 6.008, 7.121], [-6.005, 10.122, 7.167], [-2.017, 5.963, 7.165], [-1.952, 12.1, 8.401], [-6.058, 8.052, 8.488], [1.894, 8.032, 8.516], [-1.934, 3.872, 8.534], [-2.1, 7.981, 8.606], [2.015, 4.102, 8.687], [3.949, 7.972, 9.823], [-3.828, 12.373, 9.897], [-0.002, 11.808, 9.867], [-4.188, 8.07, 10.079], [-0.078, 8.0, 10.077], [-0.035, 3.923, 10.139], [-3.149, 5.851, 11.008], [-3.684, 10.271, 11.1], [-1.178, 9.977, 11.428], [-0.72, 5.942, 11.56], [-3.028, 14.032, 11.648], [0.226, 1.918, 11.655], [3.403, 7.69, 11.98], [-4.855, 6.923, 12.27], [-0.035, 11.945, 12.269], [0.522, 8.428, 12.374], [-5.644, 10.142, 12.459], [1.05, 10.409, 13.387], [1.923, 7.153, 13.502], [-1.84, 4.368, 13.534], [-3.488, 10.695, 13.564], [-5.351, 11.972, 13.534], [-2.666, 7.549, 13.607], [-4.534, 8.708, 13.6], [-4.33, 13.885, 13.616], [-1.121, 1.324, 13.584], [-3.709, 5.584, 13.626], [-6.782, 8.128, 13.798], [-1.953, 12.982, 13.763], [-0.316, 6.475, 13.822], [0.515, 3.289, 13.825], [-1.125, 9.782, 13.824], [1.624, 5.34, 14.93], [0.827, 8.584, 14.884], [0.003, 11.779, 14.897], [-4.842, 6.969, 14.973], [-5.606, 10.136, 15.016], [-2.127, 11.231, 15.197], [-0.472, 4.73, 15.214], [-1.28, 7.994, 15.214], [-2.927, 14.395, 15.242], [0.306, 1.558, 15.253], [-3.369, 9.08, 15.612], [-4.18, 12.287, 15.593], [3.075, 7.539, 15.532], [-1.769, 2.701, 15.593], [-2.585, 5.865, 15.627], [-6.216, 8.278, 16.684], [1.079, 3.486, 16.705], [0.246, 6.693, 16.621], [-0.591, 9.9, 16.594], [-1.412, 13.107, 16.634], [-4.072, 7.203, 16.958], [-4.876, 10.394, 16.996], [2.32, 5.572, 16.958], [1.531, 8.785, 16.91], [-3.27, 3.963, 16.915], [-1.992, 7.788, 17.29], [-2.81, 10.996, 17.292], [-3.651, 14.213, 17.304], [-0.419, 1.35, 17.313], [-1.186, 4.549, 17.287], [-5.418, 6.797, 18.619], [-6.224, 10.0, 18.666], [0.999, 5.184, 18.654], [0.21, 8.394, 18.598], [-0.595, 11.604, 18.582], [-1.672, 9.601, 18.619], [-2.493, 12.809, 18.614], [-7.311, 7.975, 18.661], [-0.073, 3.157, 18.657], [-0.87, 6.374, 18.609], [-3.884, 8.98, 18.658], [-4.7, 12.176, 18.656], [2.524, 7.34, 18.683], [-2.281, 2.53, 18.662], [-3.078, 5.735, 18.585], [-1.995, 7.788, 19.932], [-2.813, 11.034, 19.975], [-3.613, 14.189, 20.006], [-0.392, 1.343, 19.994], [-1.179, 4.575, 19.966], [-4.054, 7.185, 20.279], [-4.87, 10.39, 20.33], [2.34, 5.574, 20.341], [1.547, 8.778, 20.299], [-3.257, 3.997, 20.246], [-0.524, 9.925, 20.557], [-1.337, 13.131, 20.546], [-6.165, 8.29, 20.612], [1.046, 3.488, 20.672], [0.244, 6.695, 20.611], [-3.3, 9.151, 21.711], [-4.135, 12.364, 21.772], [3.159, 7.533, 21.807], [-1.777, 2.682, 21.645], [-2.468, 5.913, 21.683]]}}, {"contact_face": "(10-10)", "contact_strains_percent": [1.6, -2.3], "area_angstrom2": 96.6, "formula": "Ge102Ni91P45", "electron_barrier_eV": 0.62, "hole_barrier_eV": 0.03, "interface_energy_J_per_m2": 0.83, "k_mesh": [6, 2, 1], "largest_force_eV_per_angstrom": 0.086, "relaxation_settled": true, "thickest_mixed_layer_angstrom": 0.0, "contact_atoms": 136, "contact_atoms_over_3.6_angstrom_from_the_semiconductors": 106, "structure_from_the_learned_potential": {"lattice_angstrom": [[4.013, 4.013, 0.0], [-12.04, 12.04, 0.0], [-2.26, 2.064, 40.232]], "species": ["Ni", "Ni", "Ni", "Ni", "Ni", "Ni", "P", "Ni", "Ni", "Ni", "P", "P", "Ni", "P", "P", "Ni", "Ni", "Ni", "Ni", "Ni", "P", "P", "P", "P", "Ni", "P", "Ni", "Ni", "Ni", "Ni", "Ni", "Ge", "Ge", "Ge", "Ge", "Ge", "Ge", "Ge", "Ge", "Ge", "Ge", "Ge", "Ge", "Ge", "Ge", "Ge", "Ge", "Ge", "Ge", "Ge", "Ge", "Ge", "Ge", "Ge", "Ge", "Ge", "Ge", "Ge", "Ge", "Ge", "Ge", "Ge", "Ge", "Ge", "Ge", "Ge", "Ge", "Ge", "Ge", "Ge", "Ge", "Ge", "Ge", "Ge", "Ge", "Ge", "Ge", "Ge", "Ge", "Ge", "Ge", "Ge", "Ge", "Ge", "Ge", "Ge", "Ge", "Ge", "Ge", "Ge", "Ge", "Ge", "Ge", "Ge", "Ge", "Ge", "Ge", "Ge", "Ge", "Ge", "Ge", "Ge", "Ge", "Ge", "Ge", "Ge", "Ge", "Ge", "Ge", "Ge", "Ge", "Ge", "Ge", "Ge", "Ge", "Ge", "Ge", "Ge", "Ge", "Ge", "Ge", "Ge", "Ge", "Ge", "Ge", "Ge", "Ge", "Ge", "Ge", "Ge", "Ge", "Ge", "Ge", "Ni", "Ni", "Ni", "P", "Ni", "Ni", "P", "P", "P", "P", "Ni", "Ni", "Ni", "Ni", "Ni", "Ni", "P", "P", "Ni", "Ni", "Ni", "P", "P", "P", "Ni", "Ni", "Ni", "Ni", "Ni", "Ni", "Ni", "Ni", "Ni", "Ni", "Ni", "P", "P", "P", "P", "P", "Ni", "Ni", "Ni", "Ni", "Ni", "Ni", "Ni", "Ni", "Ni", "Ni", "P", "P", "P", "P", "P", "Ni", "Ni", "Ni", "Ni", "Ni", "P", "P", "P", "P", "P", "Ni", "Ni", "Ni", "Ni", "Ni", "Ni", "Ni", "Ni", "Ni", "Ni", "Ni", "Ni", "Ni", "Ni", "Ni", "P", "P", "P", "P", "P", "Ni", "Ni", "Ni", "Ni", "Ni", "Ni", "Ni", "Ni", "Ni", "Ni", "P", "P", "P", "P", "P", "Ni", "Ni", "Ni", "Ni", "Ni"], "cartesian_positions_angstrom": [[2.255, 4.612, -16.612], [-1.588, 3.18, -16.618], [-4.957, 11.86, -16.594], [-8.81, 10.441, -16.574], [-7.382, 14.288, -16.581], [-2.624, 9.459, -16.466], [-7.218, 12.037, -16.557], [-0.225, 7.06, -16.472], [0.866, 0.825, -16.448], [-6.39, 8.028, -16.45], [-2.458, 7.177, -16.41], [-0.024, 4.803, -16.494], [-4.063, 5.605, -16.374], [-4.829, 9.636, -16.394], [2.42, 2.379, -16.414], [-1.713, 5.462, -15.22], [-6.51, 10.404, -15.207], [-4.159, 7.922, -15.122], [0.691, 3.186, -15.143], [-8.835, 12.698, -15.121], [-7.938, 8.802, -14.897], [-0.824, 1.655, -14.873], [-5.675, 6.432, -14.715], [-3.216, 3.968, -14.687], [3.45, 3.473, -14.741], [-10.454, 11.233, -14.764], [-6.248, 12.979, -14.747], [0.996, 5.754, -14.73], [-1.589, 8.185, -14.56], [-3.885, 10.656, -14.482], [-8.645, 10.529, -13.72], [-3.365, 7.904, -12.948], [-7.642, 12.402, -12.916], [0.849, 3.988, -12.872], [-5.012, 12.094, -12.735], [-0.362, 7.995, -12.598], [3.366, 4.004, -12.493], [-3.956, 9.968, -11.667], [-8.116, 10.087, -11.456], [0.062, 5.906, -11.392], [-3.908, 6.05, -11.389], [0.023, 2.086, -11.394], [-8.03, 14.092, -11.189], [-5.991, 9.968, -10.139], [-6.01, 6.119, -10.082], [-1.944, 5.957, -9.931], [-1.973, 2.103, -9.93], [-10.078, 13.964, -9.875], [-10.001, 10.103, -9.868], [-1.991, 8.073, -8.626], [-5.994, 11.988, -8.616], [-6.027, 8.055, -8.579], [2.017, 4.03, -8.553], [-2.011, 4.031, -8.439], [-10.038, 12.033, -8.397], [-4.0, 8.043, -7.165], [-4.015, 12.025, -7.139], [-0.039, 8.057, -7.098], [-7.969, 12.02, -7.101], [0.028, 4.031, -7.087], [3.98, 4.006, -7.059], [-8.023, 10.012, -5.687], [-8.022, 14.027, -5.669], [-4.015, 6.053, -5.691], [-4.009, 10.028, -5.697], [0.001, 2.018, -5.669], [-0.004, 6.042, -5.677], [-2.007, 10.033, -4.257], [-6.02, 10.033, -4.257], [2.007, 6.02, -4.257], [-2.007, 6.02, -4.257], [-6.02, 14.047, -4.257], [2.007, 2.007, -4.257], [-6.02, 8.027, -2.838], [-6.02, 12.04, -2.838], [-2.007, 4.013, -2.838], [-2.007, 8.027, -2.838], [-10.033, 12.04, -2.838], [2.007, 4.013, -2.838], [0.0, 8.027, -1.419], [-4.013, 8.027, -1.419], [4.013, 4.013, -1.419], [0.0, 4.013, -1.419], [-4.013, 12.04, -1.419], [-8.027, 12.04, -1.419], [-4.013, 6.02, 0.0], [-4.013, 10.033, 0.0], [0.0, 2.007, 0.0], [0.0, 6.02, 0.0], [-8.027, 10.033, 0.0], [-8.027, 14.047, 0.0], [2.007, 6.02, 1.419], [-2.007, 6.02, 1.419], [-6.02, 14.047, 1.419], [2.007, 2.007, 1.419], [-2.007, 10.033, 1.419], [-6.02, 10.033, 1.419], [-2.007, 4.013, 2.838], [-2.007, 8.027, 2.838], [-10.033, 12.04, 2.838], [2.007, 4.013, 2.838], [-6.02, 8.027, 2.838], [-6.02, 12.04, 2.838], [4.013, 4.013, 4.257], [0.0, 4.013, 4.257], [-4.013, 12.04, 4.257], [-8.027, 12.04, 4.257], [0.0, 8.027, 4.257], [-4.013, 8.027, 4.257], [-0.014, 1.998, 5.597], [-0.049, 6.031, 5.71], [-8.038, 10.033, 5.669], [-7.986, 14.053, 5.699], [-4.0, 6.009, 5.684], [-4.002, 10.04, 5.76], [1.962, 1.993, 6.989], [-1.978, 2.038, 7.016], [-6.1, 10.093, 7.155], [-9.976, 10.069, 7.177], [-1.918, 9.99, 7.19], [-2.071, 5.982, 7.209], [1.876, 4.011, 8.32], [-5.973, 8.053, 8.541], [-10.006, 12.151, 8.538], [-1.966, 3.906, 8.612], [-6.151, 12.11, 8.687], [-1.992, 7.964, 8.733], [-8.16, 15.898, 9.636], [-4.008, 11.483, 9.772], [0.114, 6.926, 9.865], [-4.049, 8.444, 10.067], [0.093, 4.155, 10.053], [-8.173, 12.858, 10.099], [-1.25, 7.897, 11.678], [-8.334, 14.771, 11.624], [-3.713, 10.17, 11.694], [-0.626, 1.174, 11.598], [-6.112, 12.628, 11.811], [1.153, 5.522, 11.748], [-5.464, 6.08, 11.847], [-7.882, 8.508, 11.898], [-10.155, 10.788, 11.962], [-3.028, 3.749, 11.968], [0.706, 2.881, 12.085], [-1.424, 5.177, 12.233], [-3.967, 7.588, 12.226], [-8.666, 12.277, 12.286], [-6.372, 9.999, 12.36], [-11.092, 12.515, 13.281], [-2.242, 6.866, 13.459], [-9.529, 14.063, 13.388], [-6.257, 7.646, 13.514], [-3.848, 5.311, 13.524], [2.442, 4.23, 13.453], [-4.681, 9.249, 13.566], [-7.049, 11.654, 13.643], [0.176, 4.462, 13.569], [-4.805, 11.484, 13.647], [-2.427, 9.094, 13.604], [-0.018, 6.721, 13.647], [-8.676, 10.083, 13.724], [-7.262, 13.921, 13.695], [-1.473, 2.888, 13.715], [-6.366, 9.923, 14.968], [-8.873, 12.4, 14.869], [0.851, 2.686, 14.805], [-1.58, 5.198, 14.899], [-3.988, 7.523, 14.879], [-7.87, 8.437, 15.321], [-10.31, 10.873, 15.32], [-0.656, 1.194, 15.172], [-3.061, 3.69, 15.288], [-5.494, 6.048, 15.28], [-6.281, 12.468, 15.635], [-8.71, 14.911, 15.542], [0.993, 5.251, 15.542], [-1.446, 7.701, 15.569], [-3.851, 10.058, 15.606], [-8.285, 10.48, 16.665], [-10.695, 12.899, 16.614], [-1.026, 3.296, 16.612], [-3.456, 5.678, 16.656], [-5.856, 8.068, 16.688], [-5.886, 10.454, 17.011], [-8.32, 12.875, 16.928], [1.344, 3.242, 16.881], [-1.072, 5.67, 16.952], [-3.479, 8.044, 16.947], [-4.383, 11.949, 17.373], [-6.813, 14.357, 17.351], [2.843, 4.751, 17.266], [0.436, 7.157, 17.323], [-1.985, 9.546, 17.349], [-9.088, 9.663, 18.671], [-11.504, 12.091, 18.623], [-1.852, 2.453, 18.607], [-4.272, 4.858, 18.663], [-6.68, 7.252, 18.689], [-6.848, 9.5, 18.705], [-9.257, 11.915, 18.634], [0.388, 2.299, 18.599], [-2.022, 4.695, 18.648], [-4.432, 7.094, 18.662], [-6.675, 12.075, 18.682], [-9.087, 14.501, 18.636], [0.559, 4.872, 18.598], [-1.854, 7.27, 18.662], [-4.268, 9.666, 18.692], [-4.39, 11.949, 20.017], [-6.799, 14.374, 19.956], [2.833, 4.752, 19.931], [0.432, 7.143, 19.954], [-1.981, 9.554, 20.008], [-5.896, 10.458, 20.412], [-8.29, 12.872, 20.33], [1.333, 3.252, 20.318], [-1.064, 5.647, 20.352], [-3.482, 8.053, 20.367], [-8.274, 10.487, 20.671], [-10.678, 12.913, 20.621], [-1.038, 3.267, 20.623], [-3.441, 5.673, 20.656], [-5.862, 8.085, 20.682], [-6.25, 12.479, 21.753], [-8.681, 14.915, 21.673], [0.958, 5.255, 21.685], [-1.466, 7.687, 21.742], [-3.884, 10.08, 21.787], [-7.904, 8.436, 22.088], [-10.275, 10.883, 21.989], [-0.664, 1.259, 21.99], [-3.052, 3.646, 21.996], [-5.524, 6.061, 22.077], [-6.418, 9.936, 22.474], [-8.774, 12.362, 22.381], [0.821, 2.752, 22.389], [-1.551, 5.121, 22.412], [-4.02, 7.555, 22.409]]}, "structure_relaxed_in_r2scan": {"lattice_angstrom": [[4.013, 4.013, 0.0], [-12.04, 12.04, 0.0], [-2.256, 2.085, 40.177]], "species": ["Ni", "Ni", "Ni", "Ni", "Ni", "Ni", "P", "Ni", "Ni", "Ni", "P", "P", "Ni", "P", "P", "Ni", "Ni", "Ni", "Ni", "Ni", "P", "P", "P", "P", "Ni", "P", "Ni", "Ni", "Ni", "Ni", "Ni", "Ge", "Ge", "Ge", "Ge", "Ge", "Ge", "Ge", "Ge", "Ge", "Ge", "Ge", "Ge", "Ge", "Ge", "Ge", "Ge", "Ge", "Ge", "Ge", "Ge", "Ge", "Ge", "Ge", "Ge", "Ge", "Ge", "Ge", "Ge", "Ge", "Ge", "Ge", "Ge", "Ge", "Ge", "Ge", "Ge", "Ge", "Ge", "Ge", "Ge", "Ge", "Ge", "Ge", "Ge", "Ge", "Ge", "Ge", "Ge", "Ge", "Ge", "Ge", "Ge", "Ge", "Ge", "Ge", "Ge", "Ge", "Ge", "Ge", "Ge", "Ge", "Ge", "Ge", "Ge", "Ge", "Ge", "Ge", "Ge", "Ge", "Ge", "Ge", "Ge", "Ge", "Ge", "Ge", "Ge", "Ge", "Ge", "Ge", "Ge", "Ge", "Ge", "Ge", "Ge", "Ge", "Ge", "Ge", "Ge", "Ge", "Ge", "Ge", "Ge", "Ge", "Ge", "Ge", "Ge", "Ge", "Ge", "Ge", "Ge", "Ge", "Ge", "Ni", "Ni", "Ni", "P", "Ni", "Ni", "P", "P", "P", "P", "Ni", "Ni", "Ni", "Ni", "Ni", "Ni", "P", "P", "Ni", "Ni", "Ni", "P", "P", "P", "Ni", "Ni", "Ni", "Ni", "Ni", "Ni", "Ni", "Ni", "Ni", "Ni", "Ni", "P", "P", "P", "P", "P", "Ni", "Ni", "Ni", "Ni", "Ni", "Ni", "Ni", "Ni", "Ni", "Ni", "P", "P", "P", "P", "P", "Ni", "Ni", "Ni", "Ni", "Ni", "P", "P", "P", "P", "P", "Ni", "Ni", "Ni", "Ni", "Ni", "Ni", "Ni", "Ni", "Ni", "Ni", "Ni", "Ni", "Ni", "Ni", "Ni", "P", "P", "P", "P", "P", "Ni", "Ni", "Ni", "Ni", "Ni", "Ni", "Ni", "Ni", "Ni", "Ni", "P", "P", "P", "P", "P", "Ni", "Ni", "Ni", "Ni", "Ni"], "cartesian_positions_angstrom": [[2.285, 4.594, -16.578], [-1.593, 3.157, -16.607], [-4.933, 11.841, -16.563], [-8.803, 10.416, -16.576], [-7.364, 14.28, -16.556], [-2.609, 9.479, -16.463], [-7.201, 12.026, -16.526], [-0.208, 7.057, -16.443], [0.881, 0.808, -16.406], [-6.377, 8.027, -16.458], [-2.437, 7.181, -16.38], [-0.017, 4.782, -16.45], [-4.069, 5.612, -16.353], [-4.817, 9.624, -16.386], [2.436, 2.362, -16.383], [-1.734, 5.436, -15.232], [-6.51, 10.369, -15.219], [-4.154, 7.906, -15.105], [0.704, 3.135, -15.139], [-8.826, 12.666, -15.122], [-7.923, 8.766, -14.853], [-0.826, 1.622, -14.798], [-5.678, 6.438, -14.69], [-3.205, 3.932, -14.637], [3.47, 3.426, -14.722], [-10.437, 11.198, -14.72], [-6.24, 12.934, -14.729], [0.99, 5.716, -14.708], [-1.602, 8.208, -14.557], [-3.906, 10.608, -14.455], [-8.624, 10.512, -13.72], [-3.327, 7.939, -12.912], [-7.54, 12.304, -12.824], [0.802, 4.009, -12.843], [-4.988, 12.088, -12.634], [-0.397, 8.011, -12.571], [3.29, 4.028, -12.482], [-3.977, 9.942, -11.586], [-8.106, 10.077, -11.404], [0.026, 5.912, -11.38], [-3.929, 6.068, -11.384], [0.01, 2.09, -11.391], [-8.041, 14.09, -11.222], [-6.006, 9.977, -10.086], [-6.013, 6.136, -10.053], [-1.967, 5.968, -9.923], [-1.995, 2.11, -9.935], [-10.084, 13.979, -9.882], [-10.027, 10.126, -9.872], [-1.995, 8.073, -8.624], [-6.008, 12.016, -8.609], [-6.032, 8.055, -8.539], [2.015, 4.038, -8.565], [-2.019, 4.034, -8.443], [-10.046, 12.054, -8.4], [-3.993, 8.048, -7.154], [-4.029, 12.038, -7.128], [-0.038, 8.059, -7.1], [-7.983, 12.031, -7.099], [0.024, 4.031, -7.096], [3.973, 4.019, -7.066], [-8.026, 10.023, -5.684], [-8.023, 14.04, -5.672], [-4.016, 6.05, -5.69], [-4.01, 10.034, -5.694], [-0.0, 2.024, -5.67], [-0.006, 6.038, -5.68], [-2.007, 10.033, -4.257], [-6.02, 10.033, -4.257], [2.007, 6.02, -4.257], [-2.007, 6.02, -4.257], [-6.02, 14.047, -4.257], [2.007, 2.007, -4.257], [-6.02, 8.027, -2.838], [-6.02, 12.04, -2.838], [-2.007, 4.013, -2.838], [-2.007, 8.027, -2.838], [-10.033, 12.04, -2.838], [2.007, 4.013, -2.838], [0.0, 8.027, -1.419], [-4.013, 8.027, -1.419], [4.013, 4.013, -1.419], [0.0, 4.013, -1.419], [-4.013, 12.04, -1.419], [-8.027, 12.04, -1.419], [-4.013, 6.02, 0.0], [-4.013, 10.033, 0.0], [0.0, 2.007, 0.0], [0.0, 6.02, 0.0], [-8.027, 10.033, 0.0], [-8.027, 14.047, 0.0], [2.007, 6.02, 1.419], [-2.007, 6.02, 1.419], [-6.02, 14.047, 1.419], [2.007, 2.007, 1.419], [-2.007, 10.033, 1.419], [-6.02, 10.033, 1.419], [-2.007, 4.013, 2.838], [-2.007, 8.027, 2.838], [-10.033, 12.04, 2.838], [2.007, 4.013, 2.838], [-6.02, 8.027, 2.838], [-6.02, 12.04, 2.838], [4.013, 4.013, 4.257], [0.0, 4.013, 4.257], [-4.013, 12.04, 4.257], [-8.027, 12.04, 4.257], [0.0, 8.027, 4.257], [-4.013, 8.027, 4.257], [-0.012, 1.996, 5.605], [-0.038, 6.026, 5.709], [-8.043, 10.033, 5.665], [-7.989, 14.054, 5.704], [-4.008, 6.006, 5.66], [-4.009, 10.04, 5.764], [1.966, 1.995, 6.997], [-1.976, 2.029, 7.03], [-6.105, 10.079, 7.149], [-9.978, 10.057, 7.176], [-1.916, 9.996, 7.169], [-2.076, 5.97, 7.165], [1.855, 4.003, 8.35], [-5.97, 8.05, 8.541], [-10.011, 12.146, 8.535], [-1.995, 3.924, 8.6], [-6.146, 12.092, 8.679], [-2.037, 7.956, 8.651], [-8.157, 15.886, 9.642], [-3.998, 11.45, 9.753], [0.062, 6.957, 9.822], [-4.035, 8.487, 10.037], [0.04, 4.248, 10.048], [-8.159, 12.846, 10.072], [-1.268, 7.881, 11.701], [-8.299, 14.73, 11.617], [-3.692, 10.155, 11.705], [-0.629, 1.2, 11.576], [-6.138, 12.58, 11.769], [1.146, 5.528, 11.761], [-5.448, 6.077, 11.841], [-7.89, 8.508, 11.872], [-10.138, 10.762, 11.928], [-3.035, 3.756, 11.928], [0.702, 2.896, 12.089], [-1.439, 5.173, 12.264], [-3.972, 7.6, 12.223], [-8.702, 12.289, 12.293], [-6.371, 9.971, 12.381], [-11.076, 12.538, 13.235], [-2.235, 6.883, 13.476], [-9.502, 14.088, 13.39], [-6.246, 7.646, 13.495], [-3.83, 5.334, 13.523], [2.472, 4.251, 13.445], [-4.664, 9.264, 13.562], [-7.046, 11.658, 13.612], [0.193, 4.48, 13.563], [-4.798, 11.499, 13.634], [-2.399, 9.116, 13.624], [-0.012, 6.749, 13.641], [-8.667, 10.081, 13.706], [-7.228, 13.926, 13.691], [-1.466, 2.873, 13.722], [-6.371, 9.93, 14.945], [-8.858, 12.404, 14.848], [0.866, 2.709, 14.779], [-1.567, 5.196, 14.884], [-3.984, 7.539, 14.863], [-7.875, 8.439, 15.321], [-10.298, 10.881, 15.319], [-0.641, 1.201, 15.182], [-3.052, 3.688, 15.29], [-5.486, 6.058, 15.304], [-6.286, 12.468, 15.636], [-8.702, 14.904, 15.592], [0.982, 5.259, 15.564], [-1.455, 7.686, 15.605], [-3.877, 10.045, 15.648], [-8.308, 10.463, 16.612], [-10.696, 12.904, 16.574], [-1.043, 3.27, 16.574], [-3.469, 5.672, 16.611], [-5.878, 8.043, 16.641], [-5.9, 10.449, 16.987], [-8.316, 12.866, 16.908], [1.334, 3.246, 16.865], [-1.059, 5.65, 16.936], [-3.486, 8.039, 16.935], [-4.398, 11.946, 17.378], [-6.822, 14.362, 17.35], [2.844, 4.74, 17.278], [0.423, 7.168, 17.335], [-1.984, 9.532, 17.364], [-9.083, 9.674, 18.65], [-11.492, 12.1, 18.613], [-1.844, 2.467, 18.593], [-4.26, 4.866, 18.662], [-6.676, 7.255, 18.672], [-6.841, 9.497, 18.688], [-9.25, 11.918, 18.618], [0.39, 2.305, 18.582], [-2.02, 4.71, 18.636], [-4.436, 7.102, 18.653], [-6.676, 12.07, 18.687], [-9.088, 14.505, 18.64], [0.561, 4.872, 18.604], [-1.86, 7.275, 18.669], [-4.268, 9.665, 18.692], [-4.394, 11.95, 19.976], [-6.794, 14.373, 19.928], [2.83, 4.762, 19.907], [0.447, 7.137, 19.934], [-1.98, 9.544, 19.979], [-5.888, 10.447, 20.392], [-8.285, 12.865, 20.311], [1.337, 3.248, 20.304], [-1.076, 5.659, 20.346], [-3.488, 8.047, 20.358], [-8.274, 10.457, 20.692], [-10.68, 12.906, 20.618], [-1.03, 3.273, 20.63], [-3.468, 5.656, 20.683], [-5.891, 8.058, 20.698], [-6.257, 12.475, 21.694], [-8.691, 14.905, 21.62], [0.967, 5.256, 21.636], [-1.458, 7.665, 21.704], [-3.882, 10.066, 21.718], [-7.887, 8.451, 22.035], [-10.272, 10.896, 21.963], [-0.644, 1.265, 21.959], [-3.041, 3.656, 21.976], [-5.508, 6.063, 22.049], [-6.388, 9.941, 22.455], [-8.765, 12.376, 22.357], [0.839, 2.758, 22.377], [-1.539, 5.129, 22.402], [-4.011, 7.572, 22.397]]}}, {"contact_face": "(10-11)", "contact_strains_percent": [-2.3, -6.1], "area_angstrom2": 64.4, "formula": "Ge70Ni51P24", "electron_barrier_eV": 0.69, "hole_barrier_eV": -0.04, "interface_energy_J_per_m2": 0.68, "k_mesh": [6, 2, 1], "largest_force_eV_per_angstrom": 0.07, "relaxation_settled": true, "thickest_mixed_layer_angstrom": 0.0, "contact_atoms": 75, "contact_atoms_over_3.6_angstrom_from_the_semiconductors": 49, "structure_from_the_learned_potential": {"lattice_angstrom": [[4.013, 4.013, 0.0], [-8.027, 8.027, 0.0], [3.764, -3.688, 37.823]], "species": ["Ni", "Ni", "Ni", "Ni", "Ni", "Ni", "P", "P", "Ni", "Ni", "P", "P", "Ni", "P", "Ni", "P", "Ni", "Ni", "Ni", "Ni", "Ge", "Ge", "Ge", "Ge", "Ge", "Ge", "Ge", "Ge", "Ge", "Ge", "Ge", "Ge", "Ge", "Ge", "Ge", "Ge", "Ge", "Ge", "Ge", "Ge", "Ge", "Ge", "Ge", "Ge", "Ge", "Ge", "Ge", "Ge", "Ge", "Ge", "Ge", "Ge", "Ge", "Ge", "Ge", "Ge", "Ge", "Ge", "Ge", "Ge", "Ge", "Ge", "Ge", "Ge", "Ge", "Ge", "Ge", "Ge", "Ge", "Ge", "Ge", "Ge", "Ge", "Ge", "Ge", "Ge", "Ge", "Ge", "Ge", "Ge", "Ge", "Ge", "Ge", "Ge", "Ge", "Ge", "Ge", "Ge", "Ge", "Ge", "Ni", "Ni", "Ni", "Ni", "Ni", "Ni", "P", "Ni", "P", "P", "P", "Ni", "Ni", "P", "P", "Ni", "Ni", "Ni", "Ni", "Ni", "Ni", "Ni", "Ni", "Ni", "Ni", "P", "P", "Ni", "Ni", "P", "P", "P", "P", "Ni", "Ni", "Ni", "Ni", "Ni", "Ni", "Ni", "Ni", "Ni", "Ni", "P", "P", "Ni", "Ni", "P", "P", "P", "P", "Ni", "Ni", "Ni", "Ni"], "cartesian_positions_angstrom": [[0.574, 6.755, -15.962], [-5.425, 8.742, -15.856], [-0.913, 8.613, -15.393], [1.06, 2.489, -15.249], [-1.15, 3.487, -15.259], [-3.149, 9.504, -15.102], [0.58, 4.777, -15.045], [-5.476, 6.826, -14.849], [-7.407, 7.984, -14.534], [-1.334, 5.962, -14.42], [-2.905, 4.335, -14.317], [-4.969, 10.278, -14.245], [2.323, 4.182, -13.9], [-0.477, 1.913, -13.723], [-3.744, 6.214, -13.748], [-2.442, 7.922, -13.686], [1.292, 6.305, -13.526], [-4.728, 8.402, -13.146], [-0.027, 3.959, -12.995], [-0.466, 7.892, -12.864], [-7.098, 8.129, -12.217], [-0.026, 5.92, -11.564], [-4.142, 5.781, -11.499], [-4.063, 9.933, -11.418], [0.087, 2.354, -11.248], [-2.061, 5.977, -10.098], [1.971, 6.035, -10.008], [-2.045, 9.95, -9.971], [2.102, 2.137, -9.844], [-2.03, 4.023, -8.582], [-2.007, 7.942, -8.575], [-6.026, 8.021, -8.574], [2.05, 4.122, -8.459], [-0.006, 8.012, -7.129], [-4.014, 8.004, -7.136], [-0.018, 4.039, -7.124], [-7.985, 8.054, -7.071], [0.01, 2.04, -5.674], [-0.004, 6.025, -5.681], [-4.021, 6.009, -5.694], [-4.009, 10.022, -5.694], [-2.007, 10.033, -4.257], [2.007, 2.007, -4.257], [2.007, 6.02, -4.257], [-2.007, 6.02, -4.257], [-6.02, 8.027, -2.838], [2.007, 4.013, -2.838], [-2.007, 4.013, -2.838], [-2.007, 8.027, -2.838], [0.0, 8.027, -1.419], [-4.013, 8.027, -1.419], [4.013, 4.013, -1.419], [0.0, 4.013, -1.419], [-4.013, 6.02, 0.0], [-4.013, 10.033, 0.0], [0.0, 2.007, 0.0], [0.0, 6.02, 0.0], [2.007, 6.02, 1.419], [-2.007, 6.02, 1.419], [-2.007, 10.033, 1.419], [2.007, 2.007, 1.419], [-2.007, 4.013, 2.838], [-2.007, 8.027, 2.838], [-6.02, 8.027, 2.838], [2.007, 4.013, 2.838], [4.013, 4.013, 4.257], [0.0, 4.013, 4.257], [0.0, 8.027, 4.257], [-4.013, 8.027, 4.257], [0.0, 2.002, 5.688], [0.028, 6.028, 5.674], [-4.044, 6.019, 5.687], [-4.026, 10.028, 5.694], [-2.001, 6.04, 7.048], [2.022, 6.001, 7.132], [-6.032, 10.018, 7.129], [-2.039, 10.037, 7.146], [-1.93, 4.059, 8.469], [-2.059, 7.991, 8.535], [2.026, 3.977, 8.58], [-6.091, 8.032, 8.6], [-3.967, 4.05, 9.803], [0.014, 3.913, 9.997], [-4.078, 8.012, 10.005], [-4.052, 11.992, 10.105], [0.451, 6.058, 11.16], [-4.289, 5.936, 11.357], [-4.222, 9.939, 11.539], [-0.094, 1.959, 11.623], [-1.962, 6.148, 12.165], [-6.134, 9.679, 12.907], [1.928, 5.994, 12.995], [-0.175, 7.536, 13.014], [-5.612, 5.587, 13.275], [0.332, 3.464, 13.516], [-3.824, 10.432, 13.784], [-6.119, 7.729, 13.767], [-1.868, 4.427, 13.87], [-0.073, 5.623, 14.063], [2.336, 3.246, 14.353], [-3.766, 5.18, 14.406], [-0.053, 0.803, 14.432], [-2.085, 6.78, 14.524], [-3.192, 8.695, 14.852], [-1.196, 2.704, 15.023], [-4.534, 7.032, 15.195], [1.55, 5.006, 15.368], [-5.419, 9.266, 15.46], [0.614, 7.249, 15.627], [-1.317, 8.73, 15.946], [0.723, 2.718, 16.012], [-2.802, 10.641, 16.24], [-0.768, 4.657, 16.347], [3.016, 3.506, 16.644], [-3.019, 5.531, 16.685], [0.735, 0.77, 16.88], [-1.303, 6.827, 16.975], [-1.21, 1.877, 17.548], [-3.294, 7.955, 17.392], [1.174, 4.311, 17.511], [-4.892, 6.343, 17.407], [-4.414, 9.907, 17.903], [-2.394, 3.883, 17.953], [-5.691, 8.192, 18.189], [0.334, 6.183, 18.249], [1.486, 2.406, 18.664], [-0.566, 8.426, 18.567], [-0.484, 3.877, 18.958], [-2.508, 9.903, 18.881], [-3.989, 11.865, 19.237], [-2.001, 5.752, 19.356], [1.799, 4.704, 19.742], [-4.219, 6.702, 19.661], [-0.499, 1.974, 19.959], [-2.483, 7.973, 19.853], [-2.462, 3.102, 20.5], [-4.474, 9.122, 20.412], [-0.064, 5.494, 20.486], [-6.092, 7.525, 20.384], [2.397, 3.064, 20.997], [-3.617, 5.09, 20.999], [1.124, 1.335, 21.228], [-0.9, 7.346, 21.222], [0.213, 3.541, 21.606], [-1.846, 9.557, 21.422]]}, "structure_relaxed_in_r2scan": {"lattice_angstrom": [[4.013, 4.013, 0.0], [-8.027, 8.027, 0.0], [3.742, -3.659, 37.757]], "species": ["Ni", "Ni", "Ni", "Ni", "Ni", "Ni", "P", "P", "Ni", "Ni", "P", "P", "Ni", "P", "Ni", "P", "Ni", "Ni", "Ni", "Ni", "Ge", "Ge", "Ge", "Ge", "Ge", "Ge", "Ge", "Ge", "Ge", "Ge", "Ge", "Ge", "Ge", "Ge", "Ge", "Ge", "Ge", "Ge", "Ge", "Ge", "Ge", "Ge", "Ge", "Ge", "Ge", "Ge", "Ge", "Ge", "Ge", "Ge", "Ge", "Ge", "Ge", "Ge", "Ge", "Ge", "Ge", "Ge", "Ge", "Ge", "Ge", "Ge", "Ge", "Ge", "Ge", "Ge", "Ge", "Ge", "Ge", "Ge", "Ge", "Ge", "Ge", "Ge", "Ge", "Ge", "Ge", "Ge", "Ge", "Ge", "Ge", "Ge", "Ge", "Ge", "Ge", "Ge", "Ge", "Ge", "Ge", "Ge", "Ni", "Ni", "Ni", "Ni", "Ni", "Ni", "P", "Ni", "P", "P", "P", "Ni", "Ni", "P", "P", "Ni", "Ni", "Ni", "Ni", "Ni", "Ni", "Ni", "Ni", "Ni", "Ni", "P", "P", "Ni", "Ni", "P", "P", "P", "P", "Ni", "Ni", "Ni", "Ni", "Ni", "Ni", "Ni", "Ni", "Ni", "Ni", "P", "P", "Ni", "Ni", "P", "P", "P", "P", "Ni", "Ni", "Ni", "Ni"], "cartesian_positions_angstrom": [[0.588, 6.733, -15.949], [-5.427, 8.713, -15.795], [-0.891, 8.653, -15.463], [1.077, 2.496, -15.256], [-1.13, 3.496, -15.238], [-3.149, 9.474, -15.066], [0.623, 4.761, -15.012], [-5.494, 6.806, -14.802], [-7.445, 7.972, -14.524], [-1.33, 5.968, -14.439], [-2.899, 4.339, -14.298], [-4.977, 10.277, -14.219], [2.309, 4.153, -13.764], [-0.484, 1.903, -13.725], [-3.733, 6.227, -13.748], [-2.45, 7.927, -13.639], [1.278, 6.304, -13.53], [-4.72, 8.41, -13.088], [-0.04, 3.945, -12.974], [-0.457, 7.91, -12.875], [-7.077, 8.134, -12.207], [-0.012, 5.934, -11.549], [-4.172, 5.8, -11.49], [-4.072, 9.949, -11.37], [0.082, 2.359, -11.226], [-2.07, 5.976, -10.105], [1.965, 6.024, -9.997], [-2.052, 9.952, -9.939], [2.082, 2.147, -9.825], [-2.031, 4.021, -8.578], [-1.997, 7.938, -8.558], [-6.038, 8.032, -8.562], [2.045, 4.122, -8.433], [0.0, 8.008, -7.118], [-4.014, 8.002, -7.136], [-0.024, 4.04, -7.116], [-7.987, 8.055, -7.058], [0.007, 2.04, -5.67], [-0.003, 6.023, -5.675], [-4.021, 6.009, -5.692], [-4.01, 10.022, -5.692], [-2.007, 10.033, -4.257], [2.007, 2.007, -4.257], [2.007, 6.02, -4.257], [-2.007, 6.02, -4.257], [-6.02, 8.027, -2.838], [2.007, 4.013, -2.838], [-2.007, 4.013, -2.838], [-2.007, 8.027, -2.838], [0.0, 8.027, -1.419], [-4.013, 8.027, -1.419], [4.013, 4.013, -1.419], [0.0, 4.013, -1.419], [-4.013, 6.02, 0.0], [-4.013, 10.033, 0.0], [0.0, 2.007, 0.0], [0.0, 6.02, 0.0], [2.007, 6.02, 1.419], [-2.007, 6.02, 1.419], [-2.007, 10.033, 1.419], [2.007, 2.007, 1.419], [-2.007, 4.013, 2.838], [-2.007, 8.027, 2.838], [-6.02, 8.027, 2.838], [2.007, 4.013, 2.838], [4.013, 4.013, 4.257], [0.0, 4.013, 4.257], [0.0, 8.027, 4.257], [-4.013, 8.027, 4.257], [0.003, 2.002, 5.683], [0.033, 6.028, 5.668], [-4.043, 6.017, 5.686], [-4.023, 10.028, 5.694], [-1.993, 6.038, 7.033], [2.028, 5.994, 7.126], [-6.031, 10.017, 7.126], [-2.036, 10.035, 7.151], [-1.919, 4.059, 8.442], [-2.048, 7.977, 8.528], [2.022, 3.977, 8.58], [-6.089, 8.034, 8.597], [-3.945, 4.023, 9.772], [0.003, 3.902, 10.0], [-4.067, 7.991, 9.999], [-4.057, 11.981, 10.117], [0.484, 6.06, 11.153], [-4.279, 5.892, 11.341], [-4.227, 9.908, 11.54], [-0.078, 1.968, 11.617], [-1.95, 6.141, 12.147], [-6.123, 9.685, 12.929], [1.932, 6.003, 13.008], [-0.204, 7.526, 12.991], [-5.623, 5.555, 13.26], [0.323, 3.441, 13.538], [-3.809, 10.448, 13.782], [-6.106, 7.718, 13.741], [-1.874, 4.426, 13.855], [-0.085, 5.625, 14.058], [2.342, 3.236, 14.359], [-3.77, 5.156, 14.401], [-0.036, 0.791, 14.49], [-2.116, 6.752, 14.525], [-3.215, 8.682, 14.813], [-1.195, 2.713, 15.02], [-4.559, 7.022, 15.182], [1.551, 5.007, 15.354], [-5.368, 9.284, 15.545], [0.646, 7.254, 15.656], [-1.336, 8.716, 15.898], [0.718, 2.72, 16.022], [-2.814, 10.616, 16.276], [-0.75, 4.679, 16.352], [3.007, 3.518, 16.654], [-3.025, 5.529, 16.646], [0.723, 0.764, 16.852], [-1.302, 6.838, 16.961], [-1.189, 1.847, 17.603], [-3.295, 7.923, 17.386], [1.172, 4.308, 17.513], [-4.893, 6.301, 17.394], [-4.414, 9.888, 17.863], [-2.382, 3.886, 17.917], [-5.696, 8.173, 18.136], [0.344, 6.184, 18.225], [1.508, 2.411, 18.671], [-0.517, 8.432, 18.619], [-0.495, 3.889, 18.953], [-2.513, 9.891, 18.857], [-3.989, 11.888, 19.22], [-1.98, 5.848, 19.252], [1.777, 4.71, 19.744], [-4.228, 6.711, 19.624], [-0.525, 1.986, 19.972], [-2.501, 7.996, 19.883], [-2.504, 3.123, 20.437], [-4.503, 9.15, 20.332], [-0.098, 5.514, 20.461], [-6.095, 7.54, 20.341], [2.379, 3.067, 20.987], [-3.613, 5.092, 20.958], [1.124, 1.344, 21.192], [-0.921, 7.347, 21.219], [0.19, 3.557, 21.548], [-1.808, 9.601, 21.4]]}}], "notes_on_the_results": {"notes": ["at hole barriers under 0.02 eV the Fermi level is inside r²SCAN's own valence band, whose holes may hold the barrier up", "the search could add or remove atoms at the chemical potentials given, as if from a reservoir, and the interface energy includes what that gained; had the two crystals been their only source, with pure elements left over, the same cells would give 0.96 J/m², or less if those elements reacted in turn"]}, "run_times": ["structure search with the learned potential PET-MAD, 4 runs (145 to 238 atoms): 772 to 1,516 s each on 16 vCPUs (AMD EPYC, Intel Xeon).", "r²SCAN relaxation in our DFT code, 2 runs (212 to 238 atoms): 319 to 421 s each on 60 vCPUs (AMD EPYC).", "r²SCAN single point in our DFT code (212 atoms): 1,078 s on 60 vCPUs (AMD EPYC).", "r²SCAN single point in our DFT code (238 atoms): 255 s on 60 vCPUs (AMD EPYC).", "r²SCAN relaxation in our DFT code (145 atoms): 181 s on 16 vCPUs (AMD EPYC).", "r²SCAN single point in our DFT code (145 atoms): 291 s on 16 vCPUs (Intel Xeon)."]}